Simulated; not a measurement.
{"formula": "BaNb2O3(PO4)2", "space_group": "R-3c", "property": "spin–orbit splittings at the band edges", "method": {"name": "r²SCAN with spin–orbit coupling", "program": "dft", "known_error": "In our tests on 11 semiconductors with no atom heavier than tellurium, r²SCAN's split-off energies were typically 5% under the measured ones (in Carrier and Wei, arXiv:cond-mat/0403409), while its gaps are usually too narrow, and its spin splittings have had only one test against measurement (Sakano et al., arXiv:1205.3005)."}, "notes": ["The bands, and so the gap, were made self-consistent with spin–orbit coupling, with no atom moved.", "The crystal has an inversion, which with time reversal keeps every level twofold, so no band's spins are split.", "The remaining notes are on the crystal's structure and ground state.", "In a wide-gap oxide of Ti, V, Nb, Ta, Mo or W, the gap in r²SCAN is typically 0 to 15% below the measured edge of absorption, by our tests."], "values": {"r²SCAN_gap_without_the_coupling_eV": 3.12, "r²SCAN_gap_with_the_coupling_eV": 3.09, "valence_top_at": "Γ", "conduction_bottom_at": "Γ", "valence_spin_splitting_meV": 0, "valence_spin_splitting_coefficient_α_eV_Å": 0, "conduction_spin_splitting_meV": 0, "conduction_spin_splitting_coefficient_α_eV_Å": 0}, "measured": ["Measured on BaNb2P2O11 (R-3m): band gap 3.55 eV (powder, UV/Vis spectroscopy)."], "structure": {"cell": {"a": 5.09, "c": 59.066}, "sites": [["Ba", "6b", 0, 0, 0], ["Nb", "12c", 0, 0, 0.0656], ["P", "12c", 0, 0, 0.2009], ["O", "12c", 0, 0, 0.1754], ["O", "18e", 0.3858, 0, 0.25], ["O", "36f", 0.0138, 0.4339, 0.3765]], "relaxed_in": "r²SCAN", "starting_structure": "a calculated one from the Materials Cloud three-dimensional crystals database, as copied in the data set Massive Atomic Diversity"}, "ground_state": {"method": "r²SCAN", "program": "dft", "energy_above_hull_meV_per_atom": 0, "magnetic_order": "none"}, "notes_on_the_results": {"notes": ["Without the coupling, neither edge is a threefold level that lies clear of the other bands, so no split-off energy is given."]}, "run_times": {"this_property": ["r²SCAN+SOC single point with band energies (32 atoms, 25 k-points, with a search for the band edges): 8.0 min on 16 vCPUs (AMD EPYC)."]}}